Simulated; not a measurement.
{"formula": "K2PuZrTe4", "space_group": "P2/m", "property": "orbital make-up of the electronic states", "method": {"name": "r²SCAN+rVV10, with Löwdin's projections of the states", "program": "our DFT code", "known_error": "In our tests on 61 crystals, our DFT code and VASP agreed within 0.05 eV on a centre and 1 point on a share nine times in ten, but another choice of orbitals often changes a share by 10 to 60% of itself, and typically moves a centre by 0.1 eV, or by 0.3 for an early metal's d and 0.7 for a metal's p."}, "notes": ["Our DFT code projects the states on free atoms' orbitals, made orthogonal by Löwdin's method, and our own script averages over energy, so counts and shares are approximate.", "A shell's centre is the mean energy of the middle 80% of its filled states, over all its element's atoms, and its marks are the means around their 10% and 90% points. Its count includes its share of the bonds, so a formally empty shell has one too.", "Energies are from the Fermi level, and states are counted down to −12 eV, or −17 for K 3p, Pu 6d, Zr 4d, Te 5s and Te 5p. A shell may have gaps between its marks, so its centre is a mean and needn't be a level. Weight in a distant band can pull a mark far out, and the centre too.", "In reality the 5f states of Pu are much changed by spin–orbit coupling and by correlation, which are left out, so their figures are only a rough guide.", "Densities of states are of both spins, and are converged to about 5%, except beside narrow peaks and in dips. Those at the Fermi level are averaged over about 0.1 eV, so beside a steep edge they take in its tail.", "The empty d shell of K isn't projected on, though those of Ca, Sr and Ba are. So the other atoms' figures take in part of that weight, and can read up to about a fifth higher than they would beside one of those three.", "The rest of the states lies in shells that aren't named, such as most elements' outer s, or in no orbital, as between the atoms. Most metals' empty p shells aren't projected on, so their neighbours' counts and shares take in part of that weight.", "The d shell of Pu is wide enough to take in part of the neighbours' states, so its weight in the filled states and at the Fermi level can be too high.", "These states are calculated without spin–orbit coupling, which would split Te 5p.", "The remaining notes are on the crystal's structure and ground state.", "A partly filled 5f shell has several states in r²SCAN, and a calculation can end in one that is up to 0.1 eV per atom above the lowest, with another gap and another ranking of the magnetic orders. In our tests, r²SCAN's volumes for metals with moments on plutonium ran from 6% too small to 10% too large.", "The ground state's moments on plutonium are the spins alone, without the orbital moments that spin–orbit coupling brings. The real moments on plutonium, and their order, may be quite different, and in many such metals they vanish.", "DFT can miss strong correlation in the 5f bands of plutonium, so the real states at the Fermi level may be quite different.", "r²SCAN+rVV10 can give a metal moments that are too large, or that the real one lacks, and can choose the wrong order."], "caution": "The crystal's structure or ground state is in some doubt; see the notes after the results.", "values": {"filled_shells": {"K 3p": {"electrons_per_atom": 6.0, "centre_eV": -15.06, "lower_mark_eV": -15.3, "upper_mark_eV": -14.8}, "Pu 6d": {"electrons_per_atom": 2.1, "centre_eV": null, "lower_mark_eV": null, "upper_mark_eV": -1.9}, "Pu 5f": {"electrons_per_atom": 5.5, "centre_eV": -0.97, "lower_mark_eV": -2.0, "upper_mark_eV": -0.2}, "Zr 4d": {"electrons_per_atom": 2.8, "centre_eV": -2.83, "lower_mark_eV": null, "upper_mark_eV": -0.2}, "Te 5s": {"electrons_per_atom": 1.7, "centre_eV": -11.39, "lower_mark_eV": -11.8, "upper_mark_eV": -10.6}, "Te 5p": {"electrons_per_atom": 4.7, "centre_eV": -3.0, "lower_mark_eV": -4.2, "upper_mark_eV": -1.9}}, "states_at_the_fermi_level_per_eV_per_atom": 0.47, "mean_states_per_eV_per_atom_in_ranges_from_the_fermi_level": {"−1.5 to 0 eV": 0.49, "−0.3 to 0 eV": 0.64, "0 to 0.3 eV": 0.42, "0 to 1.5 eV": 0.6}, "shares_at_the_fermi_level_percent": {"Pu 5f": 55, "Zr 4d": 28, "Te 5p": 8, "Pu 6d": 5, "the rest": 3}, "states_at_the_fermi_level_per_eV_per_atom_of_its_element": {"Pu 6d": 0.2, "Pu 5f": 2.06, "Zr 4d": 1.05, "Te 5s": 0.004, "Te 5p": 0.073}}, "structure": {"cell": {"a": 7.579, "b": 4.359, "c": 8.56, "beta": 106.89}, "sites": [["K", "1a", 0, 0, 0], ["K", "1e", 0.5, 0.5, 0], ["Pu", "1f", 0, 0.5, 0.5], ["Zr", "1g", 0.5, 0, 0.5], ["Te", "2m", 0.2545, 0, 0.7148], ["Te", "2n", 0.2793, 0.5, 0.2933]], "relaxed_in": "r²SCAN+rVV10", "starting_structure": "a calculated one from the Alexandria database"}, "ground_state": {"method": "r²SCAN+rVV10", "program": "our DFT code", "energy_above_hull_meV_per_atom": 16, "magnetic_order": "antiferromagnetic", "kind_of_order_is_decided_in_this_method": false}, "notes_on_the_results": {"notes": ["Part of Pu 6d lies far down, among the s bands, which pull its lower mark down to −11.4 eV, and can pull its centre too, which comes out at −4.42 eV, so neither is given as a value.", "Part of Zr 4d lies far down, among the s bands, which pull its lower mark down to −6.7 eV, so that isn't given as a value.", "Within 1.5 eV of the Fermi level the density of states, per eV and atom and averaged over about 0.1 eV, is highest (1.17) at −1.05 eV. It stays above half of that from −1.18 to −0.98 eV. Within 1.5 eV of the Fermi level it is lowest (0.087) at −0.85 eV.", "The remaining notes are on the crystal's structure and ground state.", "The magnetic order is undecided, since the lowest states are too close to rank with confidence."]}, "run_times": {"this_property": ["Our DFT code, r²SCAN+rVV10 single point with density of states (16 atoms, 120 k-points, 540-point k-mesh for the density of states, spin-polarised): 5.7 min on 16 vCPUs (Intel Xeon)."]}}